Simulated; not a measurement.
{"formula": "Ti17O24N6", "space_group": "C2", "property": "orbital make-up of the electronic states", "method": {"name": "r²SCAN+U (U = 1.4 eV on Ti), with Löwdin's projections of the states", "program": "our DFT code", "known_error": "In our tests on eleven compounds of Cr to Ni, VASP's U, which acts on other orbitals than our DFT code's, gave the d states 1 to 9 points more of the valence edge, in one made the lowest empty state another band's, and moved the d states' centre up by up to 0.4 eV and the anion's p down by up to 0.6 in the five where those were compared, while another choice of orbitals often changes a share by 10 to 60% of itself."}, "notes": ["Our DFT code projects the states on free atoms' orbitals, made orthogonal by Löwdin's method, and our own script averages over energy, so counts and shares are approximate.", "A shell's centre is the mean energy of the middle 80% of its filled states, over all its element's atoms, and its marks are the means around their 10% and 90% points. Its count includes its share of the bonds, so a formally empty shell has one too.", "What a shell has below the lowest energy that is counted, as in the 2s bands of N, O and F, is left out, so its count can be short.", "Energies are from the valence-band top, and states are counted down to −12 eV. A shell may have gaps between its marks, so its centre is a mean and needn't be a level. Weight in a distant band can pull a mark far out, and the centre too.", "The U lowers the filled states of the shell that it acts on and raises the empty ones, so these figures depend on its size.", "The shares of the highest filled and the lowest empty state are means over any states that are degenerate with them. Those within 0.3 eV can differ, since a flatter band nearby can outweigh that state.", "The rest of the states lies in shells that aren't named, such as most elements' outer s, or in no orbital, as between the atoms. Most metals' empty p shells aren't projected on, so their neighbours' counts and shares take in part of that weight.", "The remaining notes are on the crystal's structure and ground state.", "r²SCAN+U can choose the wrong magnetic order, or give one to a crystal that really has none.", "A U can give moments to a compound with one d electron that really has none, as it does the metal SrVO₃, and VO₂, whose ions really pair."], "values": {"filled_shells": {"Ti 3d": {"electrons_per_atom": 2.0, "centre_eV": -5.35, "lower_mark_eV": -7.1, "upper_mark_eV": -2.6}, "O 2p": {"electrons_per_atom": 4.9, "centre_eV": -5.27, "lower_mark_eV": -7.1, "upper_mark_eV": -3.4}, "N 2p": {"electrons_per_atom": 4.2, "centre_eV": -3.92, "lower_mark_eV": -6.1, "upper_mark_eV": -2.6}}, "shares_within_0.3_eV_of_the_valence_band_top_percent": {"Ti 3d": 87, "O 2p": 8, "N 2p": 4, "the rest": 2}, "shares_within_0.3_eV_of_the_conduction_band_bottom_percent": {"Ti 3d": 91, "O 2p": 5, "N 2p": 2, "the rest": 2}, "shares_of_the_highest_filled_state_percent": {"Ti 3d": 84, "O 2p": 9, "N 2p": 5, "the rest": 2}, "shares_of_the_lowest_empty_state_percent": {"Ti 3d": 93, "O 2p": 4, "N 2p": 2, "the rest": 1}}, "structure": {"cell": {"a": 11.384, "b": 9.628, "c": 10.673, "beta": 110.83}, "sites": [["Ti", "2a", 0, 0, 0], ["Ti", "4c", 0.0588, 0.3331, 0.1768], ["Ti", "4c", 0.061, 0.5606, 0.6829], ["Ti", "4c", 0.1023, 0.8312, 0.8084], ["Ti", "4c", 0.1055, 0.0512, 0.3275], ["Ti", "4c", 0.1635, 0.3877, 0.4999], ["Ti", "4c", 0.1694, 0.4958, 0.0019], ["Ti", "4c", 0.2201, 0.052, 0.6736], ["Ti", "4c", 0.2251, 0.8314, 0.1761], ["O", "4c", 0.0511, 0.1448, 0.1317], ["O", "4c", 0.0434, 0.7372, 0.6406], ["O", "4c", 0.0634, 0.8836, 0.1901], ["O", "4c", 0.0666, 0.0167, 0.6994], ["O", "4c", 0.1013, 0.5003, 0.3104], ["O", "4c", 0.1077, 0.3745, 0.8194], ["O", "4c", 0.12, 0.2407, 0.3678], ["O", "4c", 0.1249, 0.6449, 0.8698], ["O", "4c", 0.2044, 0.6454, 0.134], ["O", "4c", 0.2098, 0.2411, 0.6315], ["O", "4c", 0.2269, 0.5018, 0.6877], ["O", "4c", 0.2311, 0.3799, 0.1895], ["N", "2a", 0, 0.4168, 0], ["N", "2b", 0, 0.4633, 0.5], ["N", "4c", 0.1601, 0.9207, 0.9992], ["N", "4c", 0.1834, 0.9732, 0.5005]], "relaxed_in": "r²SCAN+U (U = 1.4 eV on Ti)", "starting_structure": "a calculated one from the Materials Project"}, "ground_state": {"method": "r²SCAN+U", "program": "our DFT code", "energy_above_hull_meV_per_atom": 29, "magnetic_order": "antiferromagnetic"}, "run_times": {"this_property": ["Our DFT code, r²SCAN+U single point with density of states (94 atoms, 3×3×3 k-mesh, 6×6×6 k-mesh for the density of states, spin-polarised): 34 min on 16 vCPUs (AMD EPYC)."]}}